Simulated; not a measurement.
{"formula": "SrB4O7", "space_group": "Pmn2_1", "property": "relaxed structure and ground state", "method": {"name": "PBE+D3", "program": "dft", "in_general": "The crystal is relaxed with density functional theory in a plane-wave PAW code, using PBE+D3, with spin. That is PBE, a GGA functional, with the D3(BJ) correction for dispersion forces. DFT starts from a learned potential's guess (PET-MAD or PET-OMat) where that lies near the starting structure, and from the starting structure too where the guess goes far. A few collinear magnetic orders are tried wherever a moment survives, and the relaxation keeps the starting symmetry unless such an order lowers it. All this is at 0 K, for perfectly ordered crystals, without zero-point energy, spin–orbit coupling or a Hubbard U."}, "structure": {"cell": {"a": 10.747, "b": 4.44, "c": 4.251}, "sites": [["Sr", "2a", 0, 0.2111, 0], ["B", "4b", 0.1216, 0.674, 0.4714], ["B", "4b", 0.2491, 0.8218, 0.9963], ["O", "2a", 0, 0.7736, 0.5778], ["O", "4b", 0.1352, 0.7262, 0.1346], ["O", "4b", 0.1408, 0.3563, 0.5432], ["O", "4b", 0.2226, 0.8673, 0.6386]], "relaxed_in": "PBE+D3", "starting_structure": "a measured one from the Crystallography Open Database", "before_relaxation": {"space_group": "Pmn2_1", "cell": {"a": 10.724, "b": 4.447, "c": 4.239}, "sites": [["Sr", "2a", 0, 0.212, 0], ["B", "4b", 0.122, 0.674, 0.469], ["B", "4b", 0.249, 0.821, 0.995], ["O", "2a", 0, 0.774, 0.576], ["O", "4b", 0.135, 0.726, 0.132], ["O", "4b", 0.141, 0.357, 0.541], ["O", "4b", 0.223, 0.868, 0.636]]}}, "values": {"volume_Å3_per_atom": 8.45, "density_g_per_cm3": 3.98, "formation_energy_eV_per_atom": -2.665, "band_gap_eV": 7.29, "least_direct_gap_eV": 7.64, "magnetic_order": "none"}, "measured": ["Measured at an unlisted temperature: a = 10.724 Å, b = 4.447 Å and c = 4.239 Å (Gaodeng Xuexiao Huaxue Xuebao 22, 154, 2001; COD 1532016). The relaxed volume is 0.3% larger. In the measured cell, the relaxed fractional coordinates put every atom within 0.01 Å of its measured place."], "notes_on_the_results": {"notes": ["Relaxed SrB₄O₇: space group Pmn2_1, 24 atoms in the primitive cell, 8.45 Å³ per atom, 3.98 g/cm³", "Neighbours: Sr has 13 O at 2.54 to 3.13 Å [2 more O at 3.23 Å]. B1 and B2 have 4 O at 1.42 to 1.56 Å. O1 has 2 B at 1.45 Å (128° apart) and 3 Sr (1 at 2.64, 1 at 3.08 and 1 at 3.13 Å). O2 and O3 have 2 B at 1.42 to 1.46 Å (123 to 128° apart) and 2 Sr at 2.54 to 2.84 Å. O4 has 3 B (1 at 1.54 and 2 at 1.56 Å) and 1 Sr at 3.06 Å. The shortest Sr–B distance is 3.15 Å.", "Formation energy: −2.665 eV per atom, from fcc Sr (space group Fm-3m), α-rhombohedral B (space group R-3m) and O₂ molecules.", "Magnetism: no moments survive from a start with parallel spins.", "Band gap (PBE+D3): 7.29 eV, indirect, from a point near k = (0.06, 0.5, 0.42) to Γ. The least direct gap is 7.64 eV, at Γ. Here k is in the reciprocal axes of the conventional cell."]}, "run_times": {"this_calculation": ["PBE+D3 single point, 2 runs (24 atoms): 14 s (60 k-points, spin-polarised) and 18 s (196 k-points) on 4 vCPUs (AMD EPYC).", "PBE+D3 relaxation (24 atoms, 60 k-points, 6 steps): 22 s on 4 vCPUs (AMD EPYC).", "PBE+D3 single point with band energies (24 atoms, 60 k-points, bands at 87 k-points): 8 s on 16 vCPUs (AMD EPYC).", "PBE+D3 single point with band energies, 2 runs (24 atoms, 60 k-points): 11 s (bands at 10 k-points) and 16 s (bands at 28 k-points) on 4 vCPUs (AMD EPYC).", "s-dftd3, D3 dispersion energies at several volumes (24 atoms): 1 s on 4 vCPUs (AMD EPYC).", "Together these used 7.6 vCPU-minutes."]}}